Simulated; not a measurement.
{"property": "core-level binding energies and their shifts (XPS)", "surface": "hydroxylated monoclinic HfO₂(-111), with 2.3 terminal OH and 2.3 bridging OH per nm²", "species": "SiMe3(NC4H8) (trimethyl(pyrrolidino)silane), adsorbed whole. Its N is bonded to 1 Hf of the surface.", "structure_from": "r²SCAN+rVV10 in our DFT code relaxed it, after a search with a learned potential. It's the lowest structure found in which the adsorbate stays whole, and its reactions, which may lead lower, weren't searched for. In that functional it lies at -1.37 eV from the clean slab and the free adsorbate.", "series": ["Core levels after adsorption of trimethylsilyl compounds, Me3SiX, on hydroxylated monoclinic HfO₂(-111), with 2.3 terminal OH and 2.3 bridging OH per nm², changing the group X", "Core levels after adsorption of SiMe3(NC4H8) on hydroxylated crystalline oxides, changing the oxide", "Core levels after adsorption of SiMe3(NC4H8) on the metals, nitrides and oxides that meet in selective deposition, changing the surface"], "slab": "The slab was cut from the bulk crystal, with 3 trilayers, of which the lowest is held. Water was split on it, at places that were sought with the learned potential PET-MAD and ranked in r²SCAN+rVV10. Its back has the same ending, which is held too. Here its cell has 29 H, 78 O, 36 Hf, Si, 7 C and N in all, on 1.31 nm², which makes 0.76 of the added species per nm². A terminal OH can lean over to bridge two Hf at almost no change of energy, so an adsorbate can move it. On the like face of ZrO₂ every OH is bridging.", "definition": "A binding energy is the energy that takes one electron out of that atom's core shell, with the other electrons relaxed and the nuclei held, as in the main line of an X-ray photoelectron spectrum (XPS). It counts from the clean face's vacuum level, with the substrate's own lines held where they are on the clean face, as spectra are aligned in practice. A measured spectrum counts from the sample's Fermi level, and so lies several eV lower, so it's the distances between the lines here, the substrate's included, that compare with one. A shift is this line less the other, so that a positive one is a higher binding energy. Its initial-state part is the change in the depth of the shell's Kohn–Sham level without a hole, and its final-state part is the rest, which is negative where the hole is better screened. Satellites, multiplets and vibrations are left out.", "method": "Plane-wave PAW DFT in VASP 6.6.1, in r²SCAN, HSE06 and PBEsol, all on that one structure, with a cutoff of 450 eV, real-space projectors, Gaussian smearing of 0.05 eV, the Γ point, and the Coulomb kernel cut off across the vacuum. The PAW files are H, O, Hf_sv_GW, Si_GW, C and N_GW. Each energy is the difference of two self-consistent total energies, with and without the hole (ΔSCF). The hole is spherical and has no spin, and the rest of the core is frozen. The runs have no spin. The electron leaves the slab. Our own classical correction turns the thin slab, with a hole in every cell, into a thick solid with one hole. It treats the hole as a charge in a layered dielectric (after Komsa and Pasquarello, Phys. Rev. Lett. 110, 095505, 2013), whose permittivity is the slab's own answer to a field in r²SCAN. With a hole the bands' fillings are held, with few or no empty bands, so VASP's warnings of too few bands and of their order are expected. The energy is minimised until a step gains under 3 meV, or for at most 16 steps (twice, if those still gain over 30), in PBEsol from the ground state's orbitals, and then in each other functional from the last one's. That aims at the state which grows out of the ground state, though where the hole pulls an empty level down, electrons can drift into it. Charges are Bader's, from critic2, and count the hole's own. They're only a rough guide to a shift, since a hole makes its atom's basin swell, and the border between two atoms of one element moves easily. So a species' gain of Bader electrons overstates what the hole draws from the slab, most of all where its atom is bonded to the surface. A bond here is a distance within about 0.4 Å of the sum of two covalent radii.", "scale": "The calculation gives only differences, so each functional is made to match one measured line of each element, which no shift depends on: Si 2p3/2 at 107.1 eV in SiH4 gas (our estimate from the 107.3 eV that Ozaki et al., 2016 give for Si 2p, which we take for the doublet's centre); N 1s at 405.52 eV in NH3 gas (as given by Jana and Herbert, 2023); C 1s at 290.84 eV in CH4 gas (as given by Wang and Chong, 2025); Hf 4f7/2 at 14.2 eV from the Fermi level in hafnium (as given by the X-Ray Data Booklet), with HSE06 made to match r²SCAN on HfCl4 gas instead; O 1s at 539.9 eV in H2O gas (as given by Ozaki et al., 2016). ", "known_errors": "Our lab check was on OH, water and small molecules on oxides, half of them on TiO₂. r²SCAN missed 14 measured shifts between two lines of one element in one sample by 0.30 eV on average, or 11% of their mean size (HSE06 by 0.31 eV and PBEsol by 0.29 eV), and by 1.1 at most, and had the right sign in 14 of the 14 of 0.2 eV or more. It missed 4 distances between lines of unlike elements by 0.34 eV on average, or 0.16% (HSE06 by 0.26 eV and PBEsol by 0.53 eV), and by 0.5 at most. That met our own marks. It had no case like this one, with such a species on this sort of substrate, so these values' errors may be larger. A transition metal's own line in a compound is less sure: r²SCAN missed 6 measured shifts of Ti, Cr, Fe and Co between gases by 0.45 eV on average, or 18% (HSE06 by 0.30 eV). The scale of Hf is set in a metallic crystal, and carries over to other materials less well. On such scales r²SCAN's binding energies of gases were off from measurements by -0.1 to +0.1 eV for Sn, -1.2 to -0.3 eV for Ti, -1.1 to -0.3 eV for Cr, +0.3 to +0.4 eV for Fe and +0.2 to +0.9 eV for Co (at most 0.3%), and no other element was tested. A distance between such a line and another element's has that error too, and shifts between like compounds should be surer. On the molecules by which we chose the PAW files, r²SCAN's shifts differed on average from those of all-electron PySCF, whose whole core relaxes, by 0.18 eV for Si (7%; 6 molecules; 0.11 eV in the final-state part alone), 0.04 eV for N (1%; 8 molecules; 0.02 eV in the final-state part alone), 0.05 eV for C (1%; 10 molecules; 0.03 eV in the final-state part alone), 0.04 eV for Hf (2%; 3 molecules; 0.25 eV in the final-state part alone) and 0.03 eV for O (2%; 8 molecules; 0.05 eV in the final-state part alone). In tests on a few insulators and semiconductors, a line moved by 0.03 eV on average and 0.16 at most with the holes twice as far apart, at the same coverage (21 holes, in PBEsol); by 0.03 eV on average and 0.10 at most with a thicker slab (9 holes, in PBEsol); by 0.01 eV on average and 0.08 at most with a finer k-mesh (15 holes, in PBEsol); by 0.03 eV on average and 0.13 at most with a cutoff of 600 eV and exact projectors (9 holes, in r²SCAN). Between our thin slabs of one compound, the distance of the substrate's own lines from each other varies by up to about 0.4 eV (0.7 in SrTiO₃). No shift of a surface species from a free molecule was checked against measurements, and such a one also has the error of the face's vacuum level. The lines are for this coverage, and include the field of the species in the other cells. In three PBEsol tests outside metals, a quarter of the coverage moved a line by 0.14 to 0.37 eV, or 14 to 27% of the species' change to the vacuum level. A line also depends on its structure: bonds 0.02 Å shorter moved one molecule's Hf 4f by 0.22 eV.", "substrate": {"about": "Its own lines are of a hole on one atom near the clean slab's middle, which is only 5 Å under its outermost atoms, moved by their initial-state shifts to the mean of that element's atoms there.", "binding_energy_eV": {"Hf 4f7/2": {"r²SCAN": 21.33, "HSE06": 21.31, "PBEsol": 20.97}, "O 1s": {"r²SCAN": 535.2, "HSE06": 535.2, "PBEsol": 535.35}}, "standard_deviation_of_those_atoms'_levels_in_r²SCAN_eV": {"Hf": 0.05, "O": 0.21}, "electronic_permittivity_in_the_slab's_middle_in_r²SCAN": 4.5, "change_of_the_vacuum_level_from_the_clean_face's_in_r²SCAN_eV": -0.65}, "lines": [{"line": "Si 2p3/2", "atom": "Si1", "which_is": "Si in SiMe3(NC4H8), bonded to N and 3 C", "atoms_like_it_with_itself": 1, "bond_lengths_ang": {"N": [1.83], "C": [1.87, 1.87, 1.88]}, "height_over_the_clean_face's_outermost_heavy_atom_ang": 2.0, "binding_energy_eV": {"r²SCAN": 105.91, "HSE06": 105.95, "PBEsol": 105.87}, "shifts": [{"from": "free SiMe3(NC4H8)'s Si bonded to N and 3 C", "eV": {"r²SCAN": 0.21, "HSE06": 0.23, "PBEsol": 0.17}, "initial-state_part_in_r²SCAN_eV": 1.25, "final-state_part_in_r²SCAN_eV": -1.04}], "in_r²SCAN": {"bader_charge_without_and_with_the_hole_e": [2.84, 2.0], "species'_gain_of_bader_electrons_with_the_hole": 0.11, "correction_for_the_hole's_images_already_included_eV": 2.89}}, {"line": "N 1s", "atom": "N2", "which_is": "N in SiMe3(NC4H8), bonded to 2 C and Si, and to Hf of the surface", "atoms_like_it_with_itself": 1, "bond_lengths_ang": {"C": [1.51, 1.52], "Si": [1.83], "surface Hf": [2.51]}, "height_over_the_clean_face's_outermost_heavy_atom_ang": 1.0, "binding_energy_eV": {"r²SCAN": 403.92, "HSE06": 404.02, "PBEsol": 404.04}, "shifts": [{"from": "free SiMe3(NC4H8)'s N bonded to 2 C and Si", "eV": {"r²SCAN": 0.59, "HSE06": 0.66, "PBEsol": 0.54}, "initial-state_part_in_r²SCAN_eV": 1.99, "final-state_part_in_r²SCAN_eV": -1.4}], "in_r²SCAN": {"bader_charge_without_and_with_the_hole_e": [-1.43, -1.28], "species'_gain_of_bader_electrons_with_the_hole": 0.16, "correction_for_the_hole's_images_already_included_eV": 2.77}}, {"line": "C 1s", "atom": "C3", "which_is": "C in SiMe3(NC4H8), bonded to 2 H, N and C", "atoms_like_it_with_itself": 2, "bond_lengths_ang": {"H": [1.09, 1.09], "N": [1.52], "C": [1.53]}, "height_over_the_clean_face's_outermost_heavy_atom_ang": 1.5, "binding_energy_eV": {"r²SCAN": 290.66, "HSE06": 290.72, "PBEsol": 290.64}, "shifts": [{"from": "free SiMe3(NC4H8)'s C bonded to 2 H, N and C", "eV": {"r²SCAN": -0.35, "HSE06": -0.33, "PBEsol": -0.41}, "initial-state_part_in_r²SCAN_eV": 0.88, "final-state_part_in_r²SCAN_eV": -1.23}], "in_r²SCAN": {"bader_charge_without_and_with_the_hole_e": [0.24, -0.77], "species'_gain_of_bader_electrons_with_the_hole": 0.11, "range_of_the_like_atoms'_initial-state_shifts_from_this_one_eV": [0.0, 0.12], "correction_for_the_hole's_images_already_included_eV": 2.8}}, {"line": "C 1s", "atom": "C4", "which_is": "C in SiMe3(NC4H8), bonded to 3 H and Si", "atoms_like_it_with_itself": 3, "bond_lengths_ang": {"H": [1.09, 1.09, 1.09], "Si": [1.87]}, "height_over_the_clean_face's_outermost_heavy_atom_ang": 1.4, "binding_energy_eV": {"r²SCAN": 289.24, "HSE06": 289.28, "PBEsol": 289.24}, "shifts": [{"from": "free SiMe3(NC4H8)'s C bonded to 3 H and Si", "eV": {"r²SCAN": -0.33, "HSE06": -0.31, "PBEsol": -0.39}, "initial-state_part_in_r²SCAN_eV": 0.87, "final-state_part_in_r²SCAN_eV": -1.2}], "in_r²SCAN": {"bader_charge_without_and_with_the_hole_e": [-0.74, -1.4], "species'_gain_of_bader_electrons_with_the_hole": 0.09, "range_of_the_like_atoms'_initial-state_shifts_from_this_one_eV": [-0.2, 0.01], "correction_for_the_hole's_images_already_included_eV": 2.8}}, {"line": "C 1s", "atom": "C5", "which_is": "C in SiMe3(NC4H8), bonded to 2 H and 2 C", "atoms_like_it_with_itself": 2, "bond_lengths_ang": {"H": [1.09, 1.09], "C": [1.53, 1.53]}, "height_over_the_clean_face's_outermost_heavy_atom_ang": 1.8, "binding_energy_eV": {"r²SCAN": 290.01, "HSE06": 290.05, "PBEsol": 290.02}, "shifts": [{"from": "free SiMe3(NC4H8)'s C bonded to 2 H and 2 C", "eV": {"r²SCAN": -0.39, "HSE06": -0.38, "PBEsol": -0.45}, "initial-state_part_in_r²SCAN_eV": 0.69, "final-state_part_in_r²SCAN_eV": -1.08}], "in_r²SCAN": {"bader_charge_without_and_with_the_hole_e": [0.07, -1.06], "species'_gain_of_bader_electrons_with_the_hole": 0.1, "correction_for_the_hole's_images_already_included_eV": 2.83}}, {"line": "Hf 4f7/2", "atom": "Hf6", "which_is": "surface Hf bonded to 6 O, and to N of the species", "atoms_like_it_with_itself": 1, "bond_lengths_ang": {"O": [2.07, 2.09, 2.16, 2.16, 2.18, 2.22], "species N": [2.51]}, "height_over_the_clean_face's_outermost_heavy_atom_ang": -1.5, "binding_energy_eV": {"r²SCAN": 21.54, "HSE06": 21.55, "PBEsol": 21.16}, "shifts": [{"from": "the substrate's own line", "eV": {"r²SCAN": 0.21, "HSE06": 0.24, "PBEsol": 0.19}, "initial-state_part_in_r²SCAN_eV": 0.2, "final-state_part_in_r²SCAN_eV": 0.01}], "in_r²SCAN": {"bader_charge_without_and_with_the_hole_e": [2.66, 2.78], "correction_for_the_hole's_images_already_included_eV": 2.46}}], "agreement_of_the_functionals": {"shifts_whose_sign_they_agree_on": 6, "shifts_whose_sign_they_disagree_on": 0, "their_mean_span": "0.08 eV, or 22% of the shifts' mean size"}, "clean_face's_top_atoms'_binding_energies_in_r²SCAN_eV": ["Hf bonded to 7 O, 1.9 Å deep: 21.28", "Hf bonded to 7 O, 2.2 Å deep: 21.59", "Hf bonded to 6 O, 1.9 Å deep: 21.52"], "structure": {"about": "In Å, with z along the outward normal. The atoms with lines are numbered, and the rest of the species and the slab's nearest atoms follow.", "cell_ang": [[11.87, 0.0, 0.0], [-4.945, 11.033, 0.0], [0.0, 0.0, 26.0]], "atoms": ["Si1 0.00 0.00 0.00", "N2 -0.77 1.30 -1.03", "C3 -0.27 2.64 -0.53", "C4 -0.29 -1.74 -0.61", "C5 -1.49 3.50 -0.23", "Hf6 -0.46 1.14 -3.51", "C 1.84 0.26 0.24", "H 2.16 1.28 0.02", "H 2.09 0.05 1.28", "H 2.41 -0.41 -0.40", "C -0.78 0.12 1.71", "H -0.60 1.08 2.19", "H -1.85 -0.07 1.72", "H -0.31 -0.65 2.33", "H 0.13 -2.42 0.14", "H -1.34 -2.02 -0.74", "H 0.26 -1.90 -1.54", "C -2.58 2.49 0.10", "C -2.26 1.31 -0.81", "H -2.51 2.18 1.15", "H -3.58 2.87 -0.08", "H -1.79 4.07 -1.11", "H -1.30 4.20 0.59", "H 0.43 3.08 -1.25", "H 0.31 2.50 0.39", "H -2.60 0.36 -0.40", "H -2.78 1.44 -1.76", "H -2.95 -1.23 -1.58", "O 0.81 2.73 -3.90", "O 0.53 0.21 -5.10", "O -1.40 -0.80 -3.34", "O 1.35 0.35 -2.65", "O -2.23 1.19 -4.78", "O -1.54 3.06 -3.21", "H 1.88 1.09 -2.26", "O 2.62 2.68 -1.98", "H -2.27 6.34 -1.49", "O 1.06 -2.25 -3.74", "H 3.48 2.64 -1.55", "H -3.85 4.81 -2.25", "O -3.77 -1.12 -2.05", "O -4.54 1.42 -3.72", "O -3.08 6.38 -2.00", "Hf -0.95 -2.81 -3.93", "O -4.36 4.05 -2.63", "Hf -3.45 -0.42 -3.97", "Hf -3.31 3.02 -4.25", "Hf -0.28 4.56 -3.94", "O 4.10 -0.68 -3.17", "Hf 2.29 -0.66 -4.25", "O 1.73 5.11 -3.73"]}, "run_times": ["the ground state of a slab in VASP, in PBEsol and then r²SCAN and then HSE06, with its answer to a field (152 atoms): 3,287 s on 16 vCPUs (Intel Xeon).", "a core hole of a slab in VASP, in PBEsol and then r²SCAN and then HSE06, 6 runs (152 atoms): 2,188 to 3,136 s each on 16 vCPUs (AMD EPYC, Intel Xeon)."]}